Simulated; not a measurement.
{"formula": "SbF3", "space_group": "P4/nmm", "property": "lattice thermal conductivity", "of": {"temperature_K": 300}, "method": {"name": "harmonic phonons by finite displacements in r²SCAN+rVV10", "program": "Our DFT code for the forces and phonopy 4.13 for the interpolation, with our own scripts for the force constants and sums", "known_error": "In our tests of r²SCAN, 11 of 136 crystals with a measured structure had an imaginary mode, and in 7 crystals whose lowest mode was at 20i to 73i cm⁻¹, VASP's lay within 9 cm⁻¹ of it."}, "notes": ["The values leave out spin–orbit coupling.", "The remaining notes are on the crystal's structure and ground state.", "The gap of a halide in r²SCAN+rVV10 is typically 25 to 35% too narrow, by our tests.", "With spin–orbit coupling a gap in r²SCAN+rVV10 is usually too narrow, so it needn't be nearer the real one than the gap without."], "caution": "Some of these results are doubtful; see the notes after them.", "values": {"conductivity_W_per_m_K": null}, "structure": {"origin_choice": 2, "cell": {"a": 5.998, "c": 4.981}, "sites": [["Sb", "2c", 0.25, 0.25, 0.0684], ["F", "2c", 0.25, 0.25, 0.6859], ["F", "4d", 0, 0, 0]], "relaxed_in": "r²SCAN+rVV10", "starting_structure": "a calculated one from the Open Quantum Materials Database"}, "ground_state": {"method": "r²SCAN+rVV10", "program": "our DFT code", "energy_above_hull_meV_per_atom": 94, "magnetic_order": "none"}, "notes_on_the_results": {"notes": ["No conductivity was calculated, since the Boltzmann equation needs every phonon to be real.", "There are imaginary modes at 10 of the 12 wavevectors that were calculated. The lowest calculated mode is 116i cm⁻¹ at Z. It has 98% of its kinetic energy on F, and moves the atoms mostly perpendicular to c. F moves furthest. So the crystal would distort at 0 K, unless zero-point motion prevents it. Heat can make such a structure stable, which harmonic phonons can't show.", "The remaining notes are on the crystal's structure and ground state.", "The crystal lies 94 meV per atom above another structure of this formula, a measured one (COD 1527327) in space group Ama2."]}, "run_times": {"this_property": ["Our DFT code, r²SCAN+rVV10 single point, 26 runs: from 8 s (8 atoms, 64 k-points) to 30 s (16 atoms, 32 k-points) on 4 vCPUs (AMD EPYC), summing to 8.8 min.", "Our DFT code, r²SCAN+rVV10 single point, 25 runs (32 atoms, 16 k-points): 10 to 16 s each on 16 vCPUs (AMD EPYC), summing to 5.3 min.", "Our DFT code, r²SCAN DFPT permittivity and Born charges with their ground state (8 atoms, 48 k-points, further k-points of its own for the field's response): 31 s on 4 vCPUs (AMD EPYC).", "phonopy, phonon spectrum and thermal properties from given force constants (8 atoms): 2 s on 4 vCPUs (AMD EPYC).", "phonopy, phonon density of states from given force constants (8 atoms): 2 s on 4 vCPUs (AMD EPYC).", "Together these used 2.1 vCPU-hours."]}}